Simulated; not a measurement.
{"formula": "TaFeNiRu", "space_group": "Pmmm", "property": "electric field gradients and quadrupole couplings", "method": {"name": "r²SCAN", "program": "our DFT code", "known_error": "In our tests on 74 crystals, none a known magnet or with a U, 83 quadrupole couplings lay typically 10% from the measured ones, but small ones can be far off, and in four salts with nearly degenerate d orbitals Fe's Mössbauer splittings were mostly 1.6 to 3 times too large."}, "notes": ["The gradients are for atoms at rest. Vzz is the tensor's principal value of largest size. A coupling is the size of eQVzz/h, for the isotope's tabulated quadrupole moment Q (Stone, IAEA, INDC(NDS)-0833, 2021).", "Spin–orbit coupling is left out, which can move the gradients at and beside Ta. In our tests it moved some heavy elements' by next to nothing, and Bi's in Bi₂Se₃ by over half.", "The gradient at Ni is less sure than the known error says. In our repeats of gradients over 0.3 × 10²¹ V/m² that passed our other checks, our DFT code's and VASP's sizes differed by over a quarter at 17 of 48 sites of Ni and 12 of 44 of Ir, against 4% of all others.", "The gradients are those of the magnetic state, whose order, uneven filling of the orbitals or slight distortion can give a site a gradient or an asymmetry that the structure's symmetry forbids. Where it makes a site's atoms differ, the largest is given. An NQR line leaves out the hyperfine field of that order, which would split it.", "The remaining notes are on the crystal's structure and ground state.", "r²SCAN puts the magnetic metals Cr, Fe and Co too low in energy beside many of their compounds, so one that has been made can seem unstable, most of all where that element is among its competing phases.", "r²SCAN can give a metal moments that are too large, or that the real one lacks, and can choose the wrong order."], "caution": "Some of these results are doubtful; see the notes after them.", "structure": {"cell": {"a": 3.619, "b": 3.78, "c": 3.893}, "sites": [["Ta", "1a", 0, 0, 0], ["Fe", "1g", 0, 0.5, 0.5], ["Ni", "1d", 0.5, 0, 0.5], ["Ru", "1f", 0.5, 0.5, 0]], "relaxed_in": "r²SCAN", "starting_structure": "a calculated one from the Alexandria database"}, "values": {"sites": {"Ta": {"Vzz_1e21_V_per_m2": -2.3, "asymmetry": 0.57, "isotope": "181Ta", "quadrupole_coupling_size_MHz": 177, "highest_NQR_line_MHz": 36.6}, "Fe": {"Vzz_1e21_V_per_m2": -5.52, "asymmetry": 0.98}, "Ni": {"Vzz_1e21_V_per_m2": 2.37, "asymmetry": 0.12, "Vzz_axis": "along a", "isotope": "61Ni", "quadrupole_coupling_size_MHz": 9.29, "highest_NQR_line_MHz": 4.65}, "Ru": {"Vzz_1e21_V_per_m2": -5.59, "asymmetry": 0.22, "isotope": "101Ru", "quadrupole_coupling_size_MHz": 62.2, "highest_NQR_line_MHz": 18.5}}}, "ground_state": {"method": "r²SCAN", "program": "our DFT code", "energy_above_hull_meV_per_atom": 81, "magnetic_order": "ferromagnetic"}, "notes_on_the_results": {"notes": ["By Löwdin's projections, Ni's d orbitals hold 8.80 electrons, and dxy + dx²−y² − (dxz + dyz)/2 − dz² is +0.02, with z along the axis of Vzz. These counts move charge from anions to cations, so they compare only between sites with like neighbours, and to about 0.03 electron. A positive imbalance makes Vzz more positive, but uneven p orbitals, which aren't counted, often outweigh it.", "At Ta, Fe and Ru, a coarser mesh of k-points may change the gradient by up to a quarter, or by 0.04 × 10²¹ V/m² where it is small.", "Where the asymmetry is near 1, Vzz's sign and axis say little."]}, "run_times": {"this_property": ["Our DFT code, r²SCAN single point with electric field gradients, 2 runs (4 atoms, spin-polarised): 63 s (7,200 k-points) and 2.2 min (18,480 k-points) on 16 vCPUs (Intel Xeon).", "Our DFT code, r²SCAN single point (4 atoms, 3,744 k-points, spin-polarised): 47 s on 16 vCPUs (AMD EPYC).", "Together these used 65 vCPU-minutes."]}}